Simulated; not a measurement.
{"formula": "YZr11", "space_group": "P6/mmm", "property": "optical response and colour of a metal", "method": {"name": "r²SCAN", "program": "dft", "known_error": "In our tests on 21 metals, its reflectance near 633 nm missed the measured one by 4 percentage points in the median, but by 19 to 28 in copper, TiN and AuAl₂, and in an earlier test by 38 in VN."}, "notes": ["The spectrum is that of independent particles, without local fields or spin–orbit coupling. The free electrons' damping isn't calculated, but taken as 0.1 eV. The transitions between bands are smeared by 0.1 eV, and their lifetimes, which would smooth peaks and dips, are left out.", "A reflectance is a flat surface's at normal incidence, and the colour is that of its mirror reflection in daylight. They and ε are means over polarisations. The film is free-standing and has that mean ε, and the sunlight is AM1.5G. The sphere is far smaller than the wavelength, and a value for a range is a mean over photon energy.", "The lowest plasmon is taken as the first energy at which ε₁ rises through zero with an ε₂ under 2, or under 5 if that zero is sharp. The strongest peak of energy loss can lie far higher. Over 8 eV ε₁ often grazes zero, so the plasmon can be many eV wide, and another zero could have counted. Its energy hasn't been tested against measurement."], "values": {"unscreened_plasma_energy_of_free_electrons_eV": 2.74, "polarisation_of_plasmon_and_onset": "none, as they are those of the mean ε", "lowest_plasmon_eV": 15.85, "interband_onset_eV": null, "reflectance_percent": {"450 nm": 58, "550 nm": 58, "633 nm": 61, "650 nm": 61}, "permittivity_at_633_nm": {"ε1": -4.0, "ε2": 25}, "interband_ε2": {"0.5 eV": 119, "0.75 eV": 64, "1 eV": 45, "1.25 eV": 32, "1.5 eV": 28, "2 eV": 24, "3 eV": 16, "5 eV": 7.7}, "plasmonic_quality_−ε1/ε2_at_633_nm": 0.16, "colour_CIELAB": {"L*": 81, "a*": 2, "b*": 1, "C*": 2}, "sunlight_absorbed_by_an_opaque_piece_percent": 37, "daylight_through_a_10_nm_film_percent": 20, "width_of_hyperbolic_range_eV": 0.0, "absorption_of_a_small_sphere_in_water_um2_per_um3": {"400 to 700 nm": 13, "700 to 1350 nm": 4.5}, "mean_interband_ε2_from_800_to_2500_nm": 52}, "structure": {"cell": {"a": 10.228, "c": 3.188}, "sites": [["Y", "1a", 0, 0, 0], ["Zr", "2c", "1/3", "2/3", 0], ["Zr", "3f", 0.5, 0, 0], ["Zr", "6m", 0.176, 0.352, 0.5]], "relaxed_in": "r²SCAN", "starting_structure": "a calculated one from the Alexandria database"}, "ground_state": {"method": "r²SCAN", "program": "dft", "energy_above_hull_meV_per_atom": 66, "magnetic_order": "none"}, "notes_on_the_results": {"notes": ["The free electrons' plasma energy is 2.74 eV (2.8 across c and 2.7 along c). With the transitions between bands, the lowest plasmon lies at 15.85 eV, where the mean ε₁ rises through zero and ε₂, with the free electrons' part, is 0.43.", "The mean ε₂ of the transitions between bands is already over 1 at 0.3 eV, the lowest energy that is looked at, so no onset is given. A clear window, in which it stays under 1 just above the plasmon, is looked for only where the plasmon lies under 5 eV.", "At 633 nm, by axis, ε is −7.3 + 24i across c and 2.7 + 27i along c. Depending on the polarisation, it reflects 63% across c and 57% along c, a contrast of 6 points.", "The absorption of a small sphere of it in water has no strong, clear peak between 0.5 and 5 eV, but rises to 70 μm² per μm³ by 5 eV. The sphere's plasmon needs ε₁ near −3.5 and a small ε₂.", "From 1.21 eV to 2.10 eV, ε₁ is negative for one polarisation and positive for another. But to count as hyperbolic it has to be larger in size than ε₂ in both, and no such range is 0.05 eV wide. Within that stretch it comes nearest at 1.56 eV, where ε is −11 + 28i across c and 8.1 + 25i along c."]}, "run_times": {"this_property": ["r²SCAN single point with independent-particle optics (12 atoms, 350 k-points, 216 bands, k·p interpolation between the k-points): 2.3 min on 4 vCPUs (AMD EPYC)."]}}